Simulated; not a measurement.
{"formula": "LiErF4", "space_group": "I4_1/a", "property": "band gap", "method": {"name": "HSE06, without phonons or spin–orbit coupling", "program": "our DFT code"}, "notes": ["Real 4f levels can lie within the gap, and absorb light below it.", "The remaining notes are on the crystal's structure and ground state.", "Er is calculated as trivalent, with its 4f electrons held in the core, so their moment and levels are left out. Its PAW file is pslibrary's, regenerated with an added f projector that was set by agreement with VASP."], "caution": "The crystal's structure or ground state is in some doubt; see the notes after the results.", "values": {"band_gap_eV": 10.3, "gap_type": "direct", "valence_top_at": "Γ", "conduction_bottom_at": "Γ", "least_direct_gap_eV": 10.3}, "structure": {"origin_choice": 2, "cell": {"a": 5.119, "c": 10.558}, "sites": [["Li", "4a", 0, 0.25, 0.125], ["Er", "4b", 0, 0.25, 0.625], ["F", "16f", 0.1657, 0.0324, 0.7939]], "relaxed_in": "r²SCAN", "starting_structure": "a calculated one, made by putting other elements into a structure from the Materials Project or the Crystallography Open Database and relaxing it with the learned potential PET-OMat"}, "ground_state": {"method": "r²SCAN", "program": "our DFT code", "energy_above_hull_meV_per_atom": 0, "band_gap_eV": 8.89, "magnetic_order_without_4f_moments": "none"}, "notes_on_the_results": {"notes": ["The remaining notes are on the crystal's structure and ground state.", "Only estimates put some other structures of this formula higher, so one may still be lower. They rest partly on a stored DFT result in VASP's r²SCAN, shifted by a fit to the scale of our DFT code's r²SCAN, and partly on a structure that a learned potential relaxed, and DFT didn't."], "on_the_method": {"known_error": "In our tests on 19 halides to which it gave over 6 eV, HSE06 was 2 eV narrower than the measured gap on average."}}, "run_times": {"this_property": ["Our DFT code, HSE06 single point (12 atoms, 4×4×4 k-mesh): 9 s on 16 vCPUs (AMD EPYC)."]}}